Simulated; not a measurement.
{"formula": "Mn2Cm2O7", "space_group": "Fd-3m", "property": "optical response and colour of a metal", "method": {"name": "r²SCAN+U (U = 1.7 eV on Mn)", "program": "dft", "known_error": "In our tests on 21 metals, its reflectance near 633 nm missed the measured one by 4 percentage points in the median, but by 19 to 28 in copper, TiN and AuAl₂, and in an earlier test by 38 in VN."}, "notes": ["The spectrum is that of independent particles, without local fields or spin–orbit coupling. The free electrons' damping isn't calculated, but taken as 0.1 eV. The transitions between bands are smeared by 0.1 eV, and their lifetimes, which would smooth peaks and dips, are left out.", "A reflectance is a flat surface's at normal incidence, and the colour is that of its mirror reflection in daylight. They and ε are means over polarisations. The film is free-standing and has that mean ε, and the sunlight is AM1.5G. The sphere is far smaller than the wavelength, and a value for a range is a mean over photon energy.", "These are the figures of the magnetic order that is given, and can change much with that order. The plasma energy and colour can be far off if the moments are false. Correlation, which makes the electrons of a narrow f band heavier, is left out, so the real plasma energies are probably lower. r²SCAN+U misplaces the f levels of Cm, so the transitions from or to them are unreliable.", "The remaining notes are on the crystal's structure and ground state.", "Nearly all the compounds of Cm from which the hull is built are copies of like elements' compounds, so a missing competing phase is likelier than usual.", "r²SCAN+U can choose the wrong magnetic order, or give one to a crystal that really has none."], "caution": "Some of these results are doubtful; see the notes after them.", "values": {"unscreened_plasma_energy_of_free_electrons_eV": null, "lowest_plasmon_eV": null, "interband_onset_eV": null, "reflectance_percent": {"450 nm": 24, "550 nm": 23, "633 nm": 24, "650 nm": 25}, "permittivity_at_633_nm": {"ε1": 6.2, "ε2": 4.4}, "interband_ε2": {"0.5 eV": 3.6, "0.75 eV": 3.2, "1 eV": 5.6, "1.25 eV": 4.9, "1.5 eV": 5.2, "2 eV": 4.4, "3 eV": 3.5, "5 eV": 5.3}, "colour_CIELAB": {"L*": 55, "a*": 2, "b*": 0, "C*": 2}, "sunlight_absorbed_by_an_opaque_piece_percent": 74, "daylight_through_a_10_nm_film_percent": 63, "absorption_of_a_small_sphere_in_water_um2_per_um3": {"400 to 700 nm": 11, "700 to 1350 nm": 4.9}, "mean_interband_ε2_from_800_to_2500_nm": 4.4}, "structure": {"origin_choice": 2, "cell": {"a": 10.128}, "sites": [["Mn", "16c", 0, 0, 0], ["Cm", "16d", 0.5, 0.5, 0.5], ["O", "8b", 0.375, 0.375, 0.375], ["O", "48f", 0.3259, 0.125, 0.125]], "relaxed_in": "r²SCAN+U (U = 1.7 eV on Mn)", "starting_structure": "a guess, made by putting other elements into another crystal's structure, with its cell estimated from like compounds, by learned potentials and a fit to DFT's volumes"}, "ground_state": {"method": "r²SCAN+U", "program": "dft", "energy_above_hull_meV_per_atom": 19, "magnetic_order": "ferromagnetic", "kind_of_order_is_decided_in_this_method": false}, "notes_on_the_results": {"notes": ["In this method it is a semimetal, whose few free carriers depend on how the Fermi level is smeared. Their plasma energy comes out about 0.3 eV, which is too rough to count as a value, and the plasmon gets none either.", "Up to 8 eV, the mean ε₂ of the transitions between bands has local peaks of 5.6 at 1.1 eV and 7.1 at 4.6 eV. It is already over 1 at 0.3 eV, the lowest energy that is looked at, so no onset is given.", "Between 0.5 and 5 eV, a small sphere of it in water absorbs with its most prominent peak at 2.88 eV, where its cross-section for each volume is 15 μm² per μm³ and ε is 4.8 + 4.3i. By 5 eV that cross-section has risen further, to 50. The sphere's plasmon needs ε₁ near −3.5 and a small ε₂.", "The remaining notes are on the crystal's structure and ground state.", "The magnetic order is undecided, since the lowest states are too close to rank with confidence.", "The Mn ions lie on a symmetry axis and, by a rough count from the net moment, may have their d level partly filled, and no run started from a Jahn–Teller distortion that alternates from ion to ion. So r²SCAN+U could have missed a gap that needs such a distortion, or an order of the orbitals or charges.", "The crystal comes out as a metal with its U, which suits insulators: a U favours moments, and an order of charges or orbitals that would open a gap can be missed.", "Spin–orbit coupling takes the ground state's density of states at the Fermi level from 0.02 to 0.05 per eV per atom."]}, "run_times": {"this_property": ["r²SCAN+U single point with independent-particle optics (22 atoms, 7×7×7 k-mesh, 152 empty bands, k·p interpolation between the k-points, spin-polarised): 50 min on 16 vCPUs (Intel Xeon)."]}}